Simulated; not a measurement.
{"step": "C6H6* → cyclo[CCHCHCHCHCH]* + H*", "abbreviations": {"C6H6": "benzene, C6H6"}, "face": "Ru(0001)", "about": "Part of a network of reactions for the thermal atomic layer deposition of Ru on itself. The slab was cut from the crystal at rev-vdW-DF2's lattice (a = 2.711, c = 4.276 Å), and is 6.4 Å thick, with its lowest 50% of atoms held. In rev-vdW-DF2's tests of this slab with Cl, CO and an adatom, a finer k-mesh than the energies' moved an energy of adsorption by up to 0.01 eV (0.5%), a wider cell (where the site was the same) by 0.01 eV (0.6%), and more held layers by 0.07 eV (3.3%), where the percentages are of those energies' mean size.", "method": "Plane-wave PAW DFT in our DFT code. rev-vdW-DF2 made the structures and vibrations, from starts that learned potentials proposed, and r²SCAN+rVV10, optB88-vdW and RPBE are single points on those structures. optB88-vdW is close kin to rev-vdW-DF2, so their agreement shows little, and RPBE has no dispersion, so it binds large fragments too weakly. A star marks what is adsorbed. Each fragment is alone in its cell on a clean face, where a film that grows is crowded and rough. Energies are electronic, with no zero-point energy unless they say so. The slab is Ru64, with its lowest 32 atoms held, in a cell of 1.02 nm² by 22.5 Å, with a dipole correction. Its k-mesh is 2×2 shifted for structures and 3×3 shifted for energies, which are extrapolated from a Gaussian smearing of 0.2 eV. Each energy had a search for lower electronic states. rev-vdW-DF2's also tested for a magnet, and the other methods have spin only where it found one. Wavenumbers are with the slab held still, so by the reduced mass the stretch of a bond to one of its atoms is too low, by up to about half where that atom is much the lighter. Reactants and products are each at their lowest found, and apart, from runs that aren't among those timed here. Free molecules and solids were relaxed in rev-vdW-DF2 too, in cells and meshes of their own, and each method has one cutoff for them and the slab. Atoms count as bonded within 1.22 times the sum of their covalent radii plus 0.1 Å, and hollows of different stacking aren't told apart.", "search": "The learned potential PET-MAD began 18 scans and 40 guesses with the bonds half made, and refined the lowest, which it also tried at 24 other places. DFT tried 1 of the lowest paths, and a lower one may exist. Moves between sites and conformers are taken to be faster than the step. One calculator jumped between all these structures, which is the likely cause of any warning on its trajectory's energy.", "known_errors": ["Against 15 barriers of small molecules on Ru, Rh, Ir and NiAl, derived from measurements (three are those of functionals that match molecular beams, one of them RPBE), the mean absolute error was 0.41 eV (46% of the mean size) in rev-vdW-DF2, 0.50 (55%) in r²SCAN+rVV10, 0.35 (39%) in optB88-vdW and 0.16 (18%) in RPBE. On average rev-vdW-DF2 put the 7 from the gas 0.56 eV (77%) too low, the 5 splittings on the surface 0.29 eV (31%) too low and the 3 recombinations 0.28 eV (22%) too high. In rev-vdW-DF2, 29 differences between them of over 0.2 eV (0.87 on average) were 58% off, and 86% had the right sign. So rev-vdW-DF2 missed our pass mark (0.2 eV and 25%, with differences under 50% off and 85% right in sign). RPBE met it. Trends between faces are barely tested. No measured case had a halogen, a precursor or a large ligand, or was on Mo or a silicide.", "A random 162 steps were searched again on PET-MAD alone, about three times as hard and from another seed. In rev-vdW-DF2 its top was over 0.1 eV lower (about 14% of a typical barrier) in 24, and that much higher in 11. Only 10 of the lower ones were converged saddles that lead to the products, and those were at most 0.5 eV lower.", "As a test of the program alone, VASP made r²SCAN+rVV10 single points on the same structures for 1099 steps of smaller fragments without spin. Its barriers differed from our DFT code's by a mean 0.004 eV (0.6% of their mean size), and by at most 0.03."], "outcome": "The top is a saddle that was converged on DFT's forces, with a negative curvature along its mode. DFT relaxations from its two sides gave the structures before and after it. Those could stop at 0.05 eV/Å, so either may be a shelf and no true minimum.", "top_above_the_reactants_eV": {"rev-vdW-DF2": 0.84, "r²SCAN+rVV10": 0.86, "optB88-vdW": 0.9, "RPBE": 0.89, "range": "0.06 eV, 7% of their mean size (0.06 eV without RPBE)"}, "top_above_the_free_molecule_eV": {"rev-vdW-DF2": -1.61, "r²SCAN+rVV10": -1.97, "optB88-vdW": -1.3, "RPBE": 0.25, "range": "2.22 eV, 173% of their mean size (0.67 eV without RPBE)", "signs": "differ, but only by RPBE's"}, "reaction_energy_eV": {"rev-vdW-DF2": 0.28, "r²SCAN+rVV10": 0.26, "optB88-vdW": 0.35, "RPBE": 0.34, "range": "0.09 eV, 29% of their mean size (0.09 eV without RPBE)", "signs": "agree"}, "rates": {"about": "By transition-state theory, at kT/h over the highest in free energy of the top and the two sides, with no tunnelling, diffusion or count of equivalent paths. Where two fragments meet, a constant is per site, and is to be multiplied by both coverages. The adsorbate's atoms vibrate harmonically on a rigid slab, with imaginary modes and those under 50 cm⁻¹ raised to that, which understates the entropy of what is loosely bound.", "°C": [200, 300, 400], "forward": {"rev-vdW-DF2_zero_point_change_to_the_top_eV": -0.16, "rev-vdW-DF2_prefactor_over_the_top_at_300_°C_per_s": "3.7e+12", "log10_rate_constant_per_s": {"rev-vdW-DF2": [5.3, 6.6, 7.6], "r²SCAN+rVV10": [5.0, 6.4, 7.4], "optB88-vdW": [4.6, 6.1, 7.1], "RPBE": [4.7, 6.1, 7.2], "range": [0.7, 0.5, 0.5], "range_without_RPBE": [0.7, 0.5, 0.5]}}, "backward": {"rev-vdW-DF2_zero_point_change_to_the_top_eV": -0.02, "rev-vdW-DF2_prefactor_over_the_top_at_300_°C_per_s": "1.2e+13", "log10_rate_constant_per_s": {"rev-vdW-DF2": [7.4, 8.4, 9.2], "r²SCAN+rVV10": [6.9, 8.0, 8.8], "optB88-vdW": [7.4, 8.5, 9.2], "RPBE": [7.4, 8.4, 9.2], "range": [0.5, 0.5, 0.4], "range_without_RPBE": [0.5, 0.5, 0.4]}}, "from_the_gas": {"about": "Of an ideal gas that is trapped at every collision, and then either leaves or takes this step, on 15 sites a nm².", "collisions_per_site_and_s_at_10_Pa": [9100.0, 8300.0, 7700.0], "log10_chance_per_collision": {"rev-vdW-DF2": [0.0, 0.0, 0.0], "r²SCAN+rVV10": [0.0, 0.0, 0.0], "optB88-vdW": [0.0, 0.0, 0.0], "RPBE": [-4.9, -4.6, -4.4], "range": [4.9, 4.6, 4.4], "range_without_RPBE": [0.0, 0.0, 0.0]}}}, "in_rev-vdW-DF2": {"apart": {"C6H6*": "C to 1 Ru (×3)", "cyclo[CCHCHCHCHCH]*": "C to 3 Ru; C to 1 Ru (×5)", "H*": "H to 3 Ru"}, "along_the_path": {"before": {"eV_against_the_top_on_the_structures_mesh": -0.64, "parting_C9–H10_Å": 1.11, "bonded": "C to 1 Ru (×6)"}, "top": {"eV_against_the_top_on_the_structures_mesh": 0.0, "parting_C9–H10_Å": 1.66, "bonded": "C to 1 Ru (×5); C to 3 Ru; H to 1 Ru"}, "after": {"eV_against_the_top_on_the_structures_mesh": -0.51, "parting_C9–H10_Å": 2.94, "bonded": "C to 1 Ru (×5); C to 3 Ru; H to 3 Ru"}}, "at_the_top": {"bonds_to_the_slab_Å": {"C1–Ru(s)": [2.4], "C3–Ru(s)": [2.22], "C5–Ru(s)": [2.4], "C7–Ru(s)": [2.13], "C9–Ru(s)": [2.06, 2.41, 2.42], "H10–Ru(s)": [1.68], "C11–Ru(s)": [2.13]}, "own_bonds_Å": {"C1–C3": 1.45, "C3–C5": 1.45, "C5–C7": 1.43, "C7–C9": 1.46, "C1–C11": 1.43, "C9–C11": 1.46}, "bader_charge_e": -0.49, "bader_charges_e": {"C1": -0.09, "C3": -0.11, "C5": -0.09, "C7": -0.11, "C9": -0.21, "C11": -0.11}, "work_function_eV": {"clean": 5.3, "with_it": 4.34}, "d_band_centre_of_the_bonded_atoms_when_clean_eV": -1.46, "largest_move_of_a_slab_atom_Å": 0.19, "wavenumbers_cm-1": "842i 67 149 153 259 275 392 410 459 517 548 568 630 730 742 758 848 857 889 932 949 963 1080 1102 1173 1284 1320 1330 1367 1397 1772 3028 3034 3048 3052 3054", "structure_Å": "C1 0.00 0.00 2.21; H2 0.90 -0.52 2.56; C3 -1.25 -0.75 2.18; H4 -1.25 -1.73 2.66; C5 -2.48 0.01 2.22; H6 -3.39 -0.50 2.58; C7 -2.48 1.44 2.13; H8 -3.32 2.04 2.51; C9 -1.23 2.06 1.70; H10 -1.24 3.71 1.82; C11 0.01 1.43 2.13; H12 0.85 2.02 2.51; Ru(s) 0.17 1.01 0.04; Ru(s) -1.23 -1.34 0.04; Ru(s) -2.63 1.00 0.05; Ru(s) -1.23 3.43 0.17"}}, "notes": ["No barrier was sought between the gas and its adsorbed state."], "run_times": ["a search for a fragment's poses with the learned potential PET-MAD (76 atoms): 263 s on 16 vCPUs (AMD EPYC).", "a search for a step's saddles with the learned potential PET-MAD (76 atoms): 398 s on 16 vCPUs (AMD EPYC).", "rev-vdW-DF2 search for a saddle and its ends in our DFT code, with the learned potential PET-MAD choosing the steps (76 atoms): 341 s on 16 vCPUs (AMD EPYC).", "rev-vdW-DF2 relaxation of a slab in our DFT code (64 atoms): 29 s on 16 vCPUs (AMD EPYC).", "rev-vdW-DF2 single point on a slab in our DFT code, with a search for lower electronic states, 3 runs (64 to 76 atoms): 16 to 310 s each on 16 vCPUs (AMD EPYC).", "r²SCAN+rVV10 single point on a slab in our DFT code, with a search for lower electronic states, 2 runs (64 to 76 atoms): 130 to 150 s each on 16 vCPUs (AMD EPYC).", "optB88-vdW single point on a slab in our DFT code, with a search for lower electronic states, 2 runs (64 to 76 atoms): 32 to 49 s each on 16 vCPUs (AMD EPYC).", "RPBE single point on a slab in our DFT code, with a search for lower electronic states, 2 runs (64 to 76 atoms): 24 to 29 s each on 16 vCPUs (AMD EPYC).", "rev-vdW-DF2 force constants of an adsorbate by finite differences in our DFT code, 2 runs (76 atoms): 371 to 440 s each on 16 vCPUs (AMD EPYC)."]}